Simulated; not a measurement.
{"film": "amorphous InGaZnO₄ of low density (4.75 g/cm³)", "defect": "one added H", "series": "Added H atoms in amorphous InGaZnO₄ of low density (4.75 g/cm³), from site to site", "method": "Plane-wave PAW DFT in our DFT code, at the one k-point (¼, ¼, ¼) and at the film's own fixed lattice. r²SCAN found the structures, with the middle of a smooth cutoff at 330 eV in the searches and then at 540 eV. HSE06, DD-PBE0 and HISS are single points at those structures, at 510 eV. DD-PBE0 has 1/ε∞ = 0.337 of exact exchange, by the film's calculated ε∞, and HISS is a double range-separated hybrid. An even number of electrons was relaxed without spin, and then tested for a lower magnetic state in r²SCAN, but in the hybrids only at saddles with a narrow gap. \"HSE06, relaxed\" is no single point, but has each structure converged again in HSE06. At each charge DFT relaxed starting structures about the site, and for a full shell that stayed there a learned potential proposed more. The lowest form at the site was taken, which needn't be the lowest in the cell. Where hops were searched, it then settled, step by step, into any lower minimum that it reaches with its electrons kept, either over less than 0.2 eV or, if that minimum is no hop away, by a way no higher than its lowest hop. Values are for the settled form unless they say otherwise. H was searched throughout one sphere, of radius 3.5 Å about an O, so its forms lie at different places. At +1 it's a hydroxyl. At −1 it was searched as H⁻ on metal, and separately as a hydroxyl beside two electrons that metals trap within 4.2 Å of the H, and a level takes the lower of those in each method unless it says otherwise. That second search mostly began by drawing two metals together as the O between them made way. It had no learned potential, hops or settling, so how fast its form arises is unknown, and charge 0 wasn't started from it. A hop moves an O or H by over 1.5 Å to another site, or changes what an H is bonded to. It keeps any trapped electrons at every minimum and saddle on its way, and in r²SCAN has a barrier back of at least 0.15 eV. Its barrier is r²SCAN's highest saddle over the start, with no zero-point energy or correction for images. Where it has several, those within 0.1 eV of that one were tested too, and some lower ones, as where its prefactor is large. Its rate adds the waiting time over any of them that lengthens the wait by a quarter or more in some method. An untested one may still be the slowest. A rate is along that one way, and counts no time in any minimum but the start. A hop's end may fall further. A single hop may be undone, so these aren't the activation energies of diffusion. Climbing-image nudged elastic bands (NEBs) ran towards the likeliest neighbouring minima. A saddle was sought at each hump, and any that converged was relaxed down both sides, until saddles, or NEBs with no hump, joined the two ends, or a few rounds had run. The lowest hops found are given, with each sort of end in turn. Rates are from harmonic transition-state theory with quantum modes and no thermal expansion, times Skodje and Truhlar's tunnelling factor for a parabolic barrier. A prefactor is one saddle's rate divided by exp(−barrier/kT), so it includes the zero-point energy, which the barrier leaves out. Every method's rate has r²SCAN's prefactor, in which any other mode within 15 cm⁻¹ of zero counts as 15. The modes are the whole cell's, at the lower cutoff. Structures and charges are r²SCAN's. In, Ga and Zn count as bonded to O within 2.65, 2.35 and 2.5 Å, and to H within 2.45, 2.2 and 2.25. A bond to O is broken or made if it passes that by 0.15 Å on both sides. Coordinates are in Å from the O, the vacant site, the H or the middle of two H.", "film's_making": "The film is modelled by 8 cubic, periodic and stoichiometric cells of 168 atoms, with no surface and no hydrogen of their own. A learned potential cooled each from a melt, at 10 K/ps from 1,900 to 700 K, in a swollen box that it then released, which left it less dense, with wider voids. r²SCAN relaxed the cells to zero pressure, though a cube keeps a shear stress of about 1 GPa, and aged them: it put a vacancy (neutral, and +2) or a proton at each O, or a hydride beside each metal atom, relaxed, undid that and relaxed again, and kept any form that was over 0.04 eV lower with no O–O or metal–metal bond. A wider search can still find lower ones. A sputtered or ALD film isn't made so, and its structure may differ.", "known_errors": "At 34 sites r²SCAN's search was repeated with twice the effort and another seed. Of their 50 lowest barriers, 37 stayed within 0.05 eV. The rest moved by a median of 24%, and three several-fold, mostly as the defect began in another form. At the full cutoff and with opposite finite differences, 12 hops' r²SCAN prefactors moved by 0.08 of a decade (root mean square; 20%), but the harmonic approximation itself wasn't tested. Converged again in cells eight times as large, in r²SCAN at the lower cutoff, 61 barriers moved by 0.10 eV (root mean square; 12% of their mean), and most where the defect rearranges the film widely. Nine more had saddles whose filled level lay over r²SCAN's conduction edge or within 0.3 eV of it, and at least four of those ionised. Even with their electrons kept at the defect, the nine fell by 25% on average (17% in HSE06 at those structures), and two by over 75%. At the same structures, 31 r²SCAN barriers differed in VASP by 0.05 eV (root mean square; 6%). Against the RPA at the same structures, 36 barriers of defects with H were on average 12% lower in r²SCAN, and 7 to 8% in HSE06 and DD-PBE0, while HISS's scattered by 12%. For 24 of bare vacancies, the root mean square difference was 5% in HSE06 and DD-PBE0, 10% in r²SCAN and 14% in HISS. ", "lab_check": "We found no measurement of single hops in a film, or of H⁻'s, so only H⁺'s long-range diffusion was tested. For H⁺ in crystalline In₂O₃, HSE06's diffusivity at 450 °C was 6 times the measured one, within our bar of 30 times, but its activation energy was 44% (0.21 eV) too high, which misses our bar of 25%. In amorphous InGaZnO₄, HSE06's diffusivity (a geometric mean of eight cells) was off from four measured ones by a factor of 12 (from the logarithms' root mean square), within the bar of 30, being about 12 times too low at 100 °C and 19 times too high at 400. Its activation energy was 54% (0.44 eV) over the slope through those four, which misses the bar of 25%, and the other methods' were 46 to 68% over. The search was widened after the first comparison, in which HSE06 had a factor of 14 and 61%. The four are from one study, by way of a later paper's figure, of films rich in H whose ratio we took to be 1:1:1, and don't lie on one line: deuterium's slope up to 200 °C is 0.89 eV, and H's from 300 °C is 1.29. In crystalline ZnO, where we set no bar as measured slopes disagree, HSE06's diffusivity at 300 °C was about 85 times two measured ones, which traps may lower. Models of films' anneals and transistors' drift that were built on like calculations have missed their tests against measurements.", "cell": {"atoms": "In24 Ga24 Zn24 O96", "side_Å": 13.74, "film's_density_g/cm³": 4.75}, "site": "cell 7, site 124, an O that was chosen at random, apart from its cell's others", "charges": [{"charge": "+1", "start": {"hydrogen_is": "a hydroxyl", "hydrogen": [{"nearest_O_Å": 0.996, "next_O_Å": 1.74, "between_those_O_Å": 2.73, "nearest_O's_metals": "Zn at 2.12 Å (4 O), Zn at 2.13 Å (4 O), In at 2.21 Å (6 O)", "Bader_charge_e": 0.61}]}, "search": "16 relaxations at neighbouring places, 46 NEBs and 56 saddles", "hops": [{"hop": "the proton moves to another O", "saddles_on_the_way": 1, "H_moves_Å": [2.24], "film's_change": {"furthest_move": "Zn by 1.10 Å", "move_over_0.5_Å": "1 Zn and 1 In", "bonds_broken": "1 Zn–O", "bonds_made": "1 In–O and 1 Zn–O"}, "saddle": {"its_unstable_mode_moves_most": "H", "hydrogen": [{"nearest_O_Å": 1.19, "next_O_Å": 1.28, "between_those_O_Å": 2.46, "nearest_O's_metals": "Zn at 1.92 Å (3 O), In at 2.22 Å (6 O), In at 2.24 Å (5 O)", "Bader_charge_e": 0.62}], "atoms_within_3.5_Å_of_the_moving_H_xyz": "H 0.00 0.00 0.00; O 0.85 0.83 0.13; O -0.86 -0.88 -0.36; In -0.22 1.96 -1.45; Zn 0.44 -2.48 -0.46; Zn -1.55 -1.72 1.40; In 2.53 0.01 -1.09; O 1.02 0.64 -2.54; O -1.51 2.46 0.22; Zn 1.88 2.05 1.19; In -2.19 -0.76 -2.08; O 2.34 -2.06 -0.65; In -1.99 1.55 1.99; O -1.77 -0.35 2.87; O -0.17 -3.08 1.42; O -2.27 1.49 -2.07", "imaginary_wavenumber_cm⁻¹": 923}, "end": {"hydrogen_is": "a hydroxyl", "hydrogen": [{"nearest_O_Å": 0.972, "next_O_Å": 2.36, "between_those_O_Å": 3.31, "nearest_O's_metals": "Zn at 2.01 Å (3 O), In at 2.18 Å (6 O), In at 2.35 Å (5 O)", "Bader_charge_e": 0.61}]}, "end_over_the_start_eV": {"r²SCAN": -0.25, "HSE06": -0.23, "DD-PBE0": -0.23, "HISS": -0.23, "HSE06, relaxed": -0.23}, "barrier_eV": {"r²SCAN": 0.23, "HSE06": 0.28, "DD-PBE0": 0.32, "HISS": 0.36, "HSE06, relaxed": 0.28}, "barrier's_range_across_methods": {"eV": 0.13, "percent_of_their_mean": 45}, "zero-point_change_eV": -0.15, "rates": {"100 °C": {"prefactor_THz": 660.0, "log10_of_the_rate_per_second": {"r²SCAN": 11.7, "HSE06": 11.0, "DD-PBE0": 10.4, "HISS": 9.9, "HSE06, relaxed": 11.0}, "range_in_decades": 1.8, "H's_rate_over_D's": 4.3}, "250 °C": {"prefactor_THz": 180.0, "log10_of_the_rate_per_second": {"HSE06": 11.6, "DD-PBE0": 11.1, "HISS": 10.8, "HSE06, relaxed": 11.6}, "range_in_decades": 0.8, "H's_rate_over_D's": 2.8}, "400 °C": {"prefactor_THz": 94.0, "log10_of_the_rate_per_second": {"HSE06": 11.9, "DD-PBE0": 11.5, "HISS": 11.3, "HSE06, relaxed": 11.9}, "range_in_decades": 0.6, "H's_rate_over_D's": 2.3}}, "notes": ["No rate is given where the highest saddle counted, with its zero-point energy, is under 2kT, or where it would pass kT/h, as the theory then fails."]}, {"hop": "the proton moves to another O", "saddles_on_the_way": 1, "H_moves_Å": [1.65], "film's_change": {"furthest_move": "O by 0.51 Å", "move_over_0.5_Å": "1 O", "bonds_broken": "1 In–O"}, "saddle": {"its_unstable_mode_moves_most": "H", "hydrogen": [{"nearest_O_Å": 1.225, "next_O_Å": 1.24, "between_those_O_Å": 2.46, "nearest_O's_metals": "Zn at 2.05 Å (4 O), In at 2.12 Å (6 O), Zn at 2.18 Å (4 O)", "Bader_charge_e": 0.59}], "atoms_within_3.5_Å_of_the_moving_H_xyz": "H 0.00 0.00 0.00; O -0.82 -0.58 0.69; O 0.70 0.64 -0.81; Zn 0.50 -2.13 0.86; In -0.18 2.38 0.10; In -2.26 -0.35 -0.85; O 1.14 1.63 1.55; In 2.56 0.48 0.48; Ga 0.53 -0.26 -2.60; O 1.19 -1.81 -1.90; O 2.39 -1.63 0.74; O -1.32 0.32 -2.66; O -2.24 1.89 -0.67; Zn -1.46 -1.24 2.67", "imaginary_wavenumber_cm⁻¹": 965}, "end": {"hydrogen_is": "a hydroxyl", "hydrogen": [{"nearest_O_Å": 0.994, "next_O_Å": 1.77, "between_those_O_Å": 2.73, "nearest_O's_metals": "Ga at 2.07 Å (5 O), In at 2.20 Å (5 O), In at 2.36 Å (5 O)", "Bader_charge_e": 0.59}]}, "end_over_the_start_eV": {"r²SCAN": 0.57, "HSE06": 0.51, "DD-PBE0": 0.46, "HISS": 0.44, "HSE06, relaxed": 0.5}, "barrier's_range_across_methods": {"eV": 0.04, "percent_of_their_mean": 5}, "zero-point_change_eV": -0.11, "rates": {"100 °C": {"prefactor_THz": 480.0, "log10_of_the_rate_per_second": {"r²SCAN": 4.4, "HSE06": 4.9, "DD-PBE0": 4.9, "HISS": 4.7, "HSE06, relaxed": 4.9}, "range_in_decades": 0.5, "H's_rate_over_D's": 4.1}, "250 °C": {"prefactor_THz": 170.0, "log10_of_the_rate_per_second": {"r²SCAN": 6.9, "HSE06": 7.2, "DD-PBE0": 7.3, "HISS": 7.1, "HSE06, relaxed": 7.2}, "range_in_decades": 0.4, "H's_rate_over_D's": 2.7}, "400 °C": {"prefactor_THz": 99.0, "log10_of_the_rate_per_second": {"r²SCAN": 8.3, "HSE06": 8.6, "DD-PBE0": 8.6, "HISS": 8.5, "HSE06, relaxed": 8.6}, "range_in_decades": 0.3, "H's_rate_over_D's": 2.2}}}, {"hop": "the proton moves to another O", "saddles_on_the_way": 3, "at_the_highest": "a rearrangement on the way", "H_moves_Å": [2.75], "film's_change": {"furthest_move": "Zn by 1.75 Å", "move_over_0.5_Å": "1 Zn, 1 In and 1 O", "bonds_broken": "1 In–O and 1 Zn–O", "bonds_made": "1 In–O and 2 Zn–O"}, "saddle": {"its_unstable_mode_moves_most": "Zn", "hydrogen": [{"nearest_O_Å": 1.02, "next_O_Å": 1.6, "between_those_O_Å": 2.6, "nearest_O's_metals": "Zn at 2.07 Å (3 O), Zn at 2.14 Å (4 O), In at 2.19 Å (6 O)", "Bader_charge_e": 0.6}], "atoms_within_3.5_Å_of_the_moving_H_xyz": "H 0.00 0.00 0.00; O 0.05 1.00 0.20; O 0.31 -1.56 -0.23; Zn 1.91 0.26 0.75; Zn -0.48 0.55 2.22; Ga -1.22 -1.59 -1.22; O -2.34 -0.30 -0.53; In -1.18 1.49 -1.55; O 1.05 -0.63 2.23; O -0.66 -0.51 -2.65; In 0.36 -2.78 1.49; O -2.32 -0.07 2.30; O 2.25 0.15 -2.52", "imaginary_wavenumber_cm⁻¹": 57}, "end": {"hydrogen_is": "a hydroxyl", "hydrogen": [{"nearest_O_Å": 0.977, "next_O_Å": 2.12, "between_those_O_Å": 3.03, "nearest_O's_metals": "Ga at 1.88 Å (4 O), In at 2.18 Å (5 O)", "Bader_charge_e": 0.6}]}, "end_over_the_start_eV": {"r²SCAN": 0.4, "HSE06": 0.45, "DD-PBE0": 0.41, "HISS": 0.39, "HSE06, relaxed": 0.45}, "barrier_eV": {"r²SCAN": 0.97, "HSE06": 0.91, "DD-PBE0": 0.89, "HISS": 0.88, "HSE06, relaxed": 0.91}, "barrier's_range_across_methods": {"eV": 0.08, "percent_of_their_mean": 9}, "zero-point_change_eV": 0.01, "rates": {"100 °C": {"prefactor_THz": 5.7, "log10_of_the_rate_per_second": {"r²SCAN": -0.3, "HSE06": 0.5, "DD-PBE0": 0.7, "HISS": 0.8, "HSE06, relaxed": 0.4}, "range_in_decades": 1.1, "H's_rate_over_D's": 1.1}, "250 °C": {"prefactor_THz": 6.1, "log10_of_the_rate_per_second": {"r²SCAN": 3.5, "HSE06": 4.0, "DD-PBE0": 4.2, "HISS": 4.3, "HSE06, relaxed": 4.0}, "range_in_decades": 0.8, "H's_rate_over_D's": 1.1}, "400 °C": {"prefactor_THz": 6.1, "log10_of_the_rate_per_second": {"r²SCAN": 5.6, "HSE06": 6.0, "DD-PBE0": 6.1, "HISS": 6.2, "HSE06, relaxed": 5.9}, "range_in_decades": 0.6, "H's_rate_over_D's": 1.1}}}]}, {"charge": "−1", "start": {"hydrogen_is": "H on metal", "hydrogen": [{"nearest_O_Å": 2.408, "its_metals": "In at 1.86 Å (4 O), Zn at 1.87 Å (3 O), In at 2.27 Å (6 O)", "Bader_charge_e": -0.43}]}, "search": "22 relaxations at neighbouring places, 16 NEBs and 25 saddles", "ionising": "It can give electrons to the conduction band, as it becomes a hydroxyl. In r²SCAN the lowest such way found has its top 0.43 eV over the start. That is only an upper bound, and has no rate, since the band lies well over its true edge at this k-point.", "hops": [{"hop": "H moves among the metals", "saddles_on_the_way": 1, "H_moves_Å": [2.71], "film's_change": {"furthest_move": "Zn by 0.43 Å", "bonds_broken": "1 Ga–O"}, "saddle": {"its_unstable_mode_moves_most": "H", "hydrogen": [{"nearest_O_Å": 2.211, "its_metals": "In at 1.70 Å (3 O)", "Bader_charge_e": -0.28}], "atoms_within_3.5_Å_of_the_moving_H_xyz": "H 0.00 0.00 0.00; In -0.36 -1.40 -0.89; O 0.55 -0.37 2.11; Zn -1.08 0.67 2.09; Ga 1.96 0.64 1.64; O 0.03 1.94 -1.82; O 1.60 2.19 0.71; O 0.72 -0.86 -2.67; O -2.05 -0.70 -2.01; O -2.63 -0.17 1.49; Ga 1.60 2.53 -1.11; In -3.24 0.26 -0.54; O -0.67 -3.39 -0.33", "imaginary_wavenumber_cm⁻¹": 97}, "end": {"hydrogen_is": "H on metal", "hydrogen": [{"nearest_O_Å": 2.385, "its_metals": "In at 1.80 Å (4 O), Ga at 2.10 Å (4 O)", "Bader_charge_e": -0.43}]}, "end_over_the_start_eV": {"r²SCAN": 0.1, "HSE06": 0.09, "DD-PBE0": 0.1, "HISS": 0.08, "HSE06, relaxed": 0.07}, "barrier_eV": {"r²SCAN": 0.3, "HSE06": 0.21, "DD-PBE0": 0.19, "HISS": 0.14, "HSE06, relaxed": 0.21}, "barrier's_range_across_methods": {"eV": 0.16, "percent_of_their_mean": 76}, "zero-point_change_eV": -0.01, "rates": {"100 °C": {"prefactor_THz": 5.1, "log10_of_the_rate_per_second": {"r²SCAN": 8.6, "HSE06": 9.9, "DD-PBE0": 10.1, "HISS": 10.8, "HSE06, relaxed": 9.9}, "range_in_decades": 2.2, "H's_rate_over_D's": 1.2}, "250 °C": {"prefactor_THz": 5.3, "log10_of_the_rate_per_second": {"r²SCAN": 9.8, "HSE06": 10.7, "DD-PBE0": 10.9, "HISS": 11.3, "HSE06, relaxed": 10.7}, "range_in_decades": 1.5, "H's_rate_over_D's": 1.1}, "400 °C": {"prefactor_THz": 5.6, "log10_of_the_rate_per_second": {"r²SCAN": 10.5, "HSE06": 11.2, "DD-PBE0": 11.3, "HISS": 11.7, "HSE06, relaxed": 11.2}, "range_in_decades": 1.2, "H's_rate_over_D's": 1.1}}}, {"hop": "from H on metal to a hydroxyl", "saddles_on_the_way": 2, "H_moves_Å": [2.26], "film's_change": {"furthest_move": "In by 0.88 Å", "move_over_0.5_Å": "1 In and 2 O", "bonds_broken": "2 In–O", "bonds_made": "1 In–O"}, "saddle": {"its_unstable_mode_moves_most": "H", "hydrogen": [{"nearest_O_Å": 1.584, "its_metals": "In at 1.76 Å (4 O), In at 2.31 Å (6 O)", "Bader_charge_e": -0.1}], "atoms_within_3.5_Å_of_the_moving_H_xyz": "H 0.00 0.00 0.00; O -0.94 0.52 -1.17; In 1.39 -0.65 0.87; In -1.92 1.14 0.57; O 2.07 0.14 -1.47; In 0.71 1.60 -2.23; Ga -1.23 -0.90 -2.48; O 0.56 -2.72 0.86; O -0.76 -2.45 -1.58; Zn -1.36 -2.60 0.73; O -1.33 0.81 2.64; O -2.72 -1.14 0.92; O 1.76 0.71 2.60; O 1.36 2.87 -0.54", "imaginary_wavenumber_cm⁻¹": 456}, "end": {"hydrogen_is": "a hydroxyl", "hydrogen": [{"nearest_O_Å": 0.983, "next_O_Å": 2.43, "between_those_O_Å": 2.96, "nearest_O's_metals": "Ga at 2.12 Å (5 O), In at 2.16 Å (6 O), In at 2.46 Å (6 O)", "Bader_charge_e": 0.51}], "trapped_electrons": {"of_the_highest_filled_level": "In with 3 O has 26% (and gains 0.92 e)"}}, "end_over_the_start_eV": {"r²SCAN": -0.27, "HSE06": -0.35, "DD-PBE0": -0.28, "HISS": -0.23, "HSE06, relaxed": -0.36}, "barrier's_range_across_methods": {"eV": 0.16, "percent_of_their_mean": 21}, "zero-point_change_eV": -0.04, "rates": {"100 °C": {"prefactor_THz": 17.0, "log10_of_the_rate_per_second": {"r²SCAN": 4.0, "HSE06": 3.0, "DD-PBE0": 2.3, "HISS": 1.8, "HSE06, relaxed": 3.1}, "range_in_decades": 2.2, "H's_rate_over_D's": 1.6}, "250 °C": {"prefactor_THz": 13.0, "log10_of_the_rate_per_second": {"r²SCAN": 6.5, "HSE06": 5.8, "DD-PBE0": 5.3, "HISS": 5.0, "HSE06, relaxed": 5.9}, "range_in_decades": 1.6, "H's_rate_over_D's": 1.4}, "400 °C": {"prefactor_THz": 12.0, "log10_of_the_rate_per_second": {"r²SCAN": 7.9, "HSE06": 7.4, "DD-PBE0": 7.0, "HISS": 6.7, "HSE06, relaxed": 7.5}, "range_in_decades": 1.2, "H's_rate_over_D's": 1.3}}, "notes": ["At the end, in r²SCAN, the highest filled level lies over the conduction edge or within 0.3 eV of it, so in a larger cell the band may take its electrons."]}]}], "note_on_the_runs": "A run of rough relaxations has up to four, with the time of all and the steps of the longest.", "run_times": ["rough r²SCAN relaxations of a search, in our DFT code, 10 runs (169 atoms): 204 to 701 s each on 8 vCPUs (AMD EPYC, Intel Xeon).", "rough r²SCAN bands, with their saddles and descents, in our DFT code, 62 runs (169 atoms): 159 to 4,024 s each on 8 vCPUs (AMD EPYC, Intel Xeon).", "r²SCAN saddle search and single point, in our DFT code, 6 runs (169 atoms): 284 to 560 s each on 8 vCPUs (AMD EPYC).", "single points in HSE06, DD-PBE0, HISS, with the search for lower states, in our DFT code, 9 runs (169 atoms): 44 to 63 s each on one H200.", "HSE06 saddle search and single point, in our DFT code, 5 runs (169 atoms): 36 to 46 s each on one H200.", "r²SCAN relaxation and single point, in our DFT code, 5 runs (169 atoms): 221 to 307 s each on 8 vCPUs (AMD EPYC, Intel Xeon).", "HSE06 relaxation and single point, in our DFT code, 5 runs (169 atoms): 26 to 31 s each on one H200.", "the whole cell's rough r²SCAN force constants, by finite differences, in our DFT code, 6 runs (169 atoms): 192 to 244 s each on one H200.", "the whole cell's rough r²SCAN force constants, by finite differences, in our DFT code (169 atoms): 243 s on one H100.", "single points in HSE06, DD-PBE0, HISS, with the search for lower states, in our DFT code (169 atoms): 50 s on one H100."]}